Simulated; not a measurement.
{"formula": "Co3Se8", "space_group": "R-3", "property": "magnetic ground state among collinear orders", "method": {"name": "r²SCAN", "program": "dft", "known_error": "On metals of V to Ni other than oxides and halides in our tests, it told rightly whether a magnet has a net moment or is an antiferromagnet in 82 of 96, made strong magnets' net moments 14% too large on average, and gave moments to 13 of 22 that have no magnetic order. Its competing phases and elements may have used any of our builds. Put on one zero, their energies agreed within 0.13 meV per atom in nine of ten, but about one magnetic run in fifty ended in another state."}, "notes": ["The moments are spins alone, and a site's is that within a sphere whose radius is about 0.4 of its atom's shortest bond.", "A label such as Se2 counts that element's sites, in the structure's order.", "The polarisation is averaged over about 0.1 eV.", "Without a U, r²SCAN can turn an insulating sulfide or selenide with moments into a metal, as r²SCAN did GaV₄S₈ in our tests, though most such metals had no gap in HSE06 either.", "r²SCAN can give a metal moments that are too large, or that the real one lacks, and can choose the wrong order."], "caution": "Some of these results are doubtful; see the notes after them.", "structure": {"cell": {"a": 8.32, "c": 9.986}, "sites": [["Co", "9d", 0.5, 0, 0.5], ["Se", "6c", 0, 0, 0.123], ["Se", "18f", 0.0088, 0.2601, 0.3715]], "relaxed_in": "r²SCAN", "starting_structure": "a calculated one, made by putting other elements into a structure from the Materials Project or the Crystallography Open Database and relaxing it with the learned potential PET-OMat"}, "values": {"magnetic_order": "ferromagnetic", "kind_of_order_is_decided_in_this_method": true, "net_moment_μB_per_formula_unit": 1.0, "magnetisation_T": 0.058, "site_moments_μB": {"Co": 0.52, "Se2": -0.05}, "spin_polarisation_at_fermi_level_percent": 100, "whole_band_gap_of_the_insulating_spin_eV": 0.86, "list_of_orders": [{"order": "parallel spins", "energy_meV_per_magnetic_atom": 0}, {"order": "spins opposed in all of the Co–Co pairs at 4.10 Å and all at 5.84 Å", "energy_meV_per_magnetic_atom": 7.8}, {"order": "spins opposed in none of the Co–Co pairs at 4.10 Å and 1/3 at 5.84 Å (0.6 μB on only 2/3 of the Co)", "energy_meV_per_magnetic_atom": 15.4}, {"order": "spins opposed in all of the Co–Co pairs at 4.10 Å and 2/3 at 5.84 Å (0.6 μB on only 2/3 of the Co)", "energy_meV_per_magnetic_atom": 15.5}]}, "ground_state": {"method": "r²SCAN", "program": "dft", "energy_above_hull_meV_per_atom": 11}, "notes_on_the_results": {"notes": ["By their coarse meshes of k-points, the list's energies can be several meV off.", "This is the lowest state found from 11 collinear starts. The list's distances and energies, per Co, are from rougher runs with fewer k-points, on the structure relaxed from parallel spins. With the two compared states relaxed and with the full k-points, the best other state lies 7.3 meV per Co higher. The list leaves out the state without moments, which lies at +42.", "It is a half-metal, with its gap in the minority spin."]}}